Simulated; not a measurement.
{"step": "Ni(iPr-amd)2* → Ni(CH3CH(CH3)NC(CH3)NC(CH3)CH3)(iPr-amd)* + H*", "covered_by": "CH3*, 12 in the cell, or 7.3 a nm²", "abbreviations": {"iPr-amd": "N,N'-diisopropylacetamidinate, C8H17N2"}, "face": "NiAl(110)", "about": "Part of a network of reactions for the thermal atomic layer deposition of NiAl on itself. The slab was cut from the crystal at rev-vdW-DF2's lattice (a = 2.881 Å), and is 6.2 Å thick, with its lowest 50% of atoms held and Al and Ni outermost. In rev-vdW-DF2 it had the lowest surface energy of 8 endings of 5 low-index faces that aren't polar, each in its smallest cell, at chemical potentials midway between those of the film's equilibria with its two neighbouring solids. In rev-vdW-DF2's tests of this slab with Cl, CO and an adatom, a finer k-mesh than the energies' moved an energy of adsorption by up to 0.02 eV (1.2%), a wider cell (where the site was the same) by 0.01 eV (1.1%), and more held layers by 0.04 eV (2.9%), where the percentages are of those energies' mean size.", "method": "Plane-wave PAW DFT in our DFT code. rev-vdW-DF2 made the structures and vibrations, from starts that learned potentials proposed, and r²SCAN+rVV10, optB88-vdW and RPBE are single points on those structures. optB88-vdW is close kin to rev-vdW-DF2, so their agreement shows little. RPBE has no dispersion, so it binds large fragments too weakly, to the slab and to each other. A star marks what is adsorbed. Energies are electronic, with no zero-point energy unless they say so. PET-MAD ran with D3 dispersion. The slab is Al56Ni56, with its lowest 56 atoms held, in a cell of 1.64 nm² by 27.5 Å, with a dipole correction. Its k-mesh is 2×2 shifted for structures and 3×3 for energies, which are extrapolated from a Gaussian smearing of 0.2 eV. Each energy had a search for lower electronic states. rev-vdW-DF2's also tested for a magnet, and the other methods have spin only where it found one. In a bond or a structure the slab's atoms are marked (s) and the layer's (l), and z is from the slab's highest atom under the layer alone. Atoms count as bonded within 1.22 times the sum of their covalent radii plus 0.1 Å, and hollows of different stacking aren't told apart. Wavenumbers are with the slab held still, so by the reduced mass the stretch of a bond to one of its atoms is too low, by up to about half where that atom is much the lighter. The layer is held still too, so the stretch of a heavy atom's bond to one of its light atoms can be several times too low. The layer's copies are spectators, and whatever the equation names is added to them. Every structure has that same count, which stay whole on the slab but are arranged anew, and its energy is taken against the layer alone, as its own search arranged it, which needn't be the lowest way. What is added can squeeze the spectators into the rest of a small cell, which can cost more than on a wide face at this coverage. Only a metal atom that is added, bare or in a complex, may bond to spectators, and not if one of its ligands is their like. Any other bond to one counts as another species, and so as another step. Whether such a layer would form, or last at a process's temperature, isn't tested here. Each reactant and product is at its lowest found, in a cell of its own with the whole layer. But Ni(iPr-amd)2* was sought by landing the free molecule, so a lower form may lie behind a barrier. A path may pass through such a form, and the values still count from the given one.", "the_layer_alone_in_rev-vdW-DF2": {"copies_by_their_bonds": {"C to 1 Al": 7, "C to 1 Al and 2 Ni": 5}}, "search": "The learned potential PET-MAD began 18 scans and 40 guesses with the bonds half made, tried tops in 64 further arrangements of the spectators, and refined the lowest. A further search put DFT's top on the clean face among the spectators. DFT tried only the lowest few paths, and a lower one may exist. Moves between sites, of the spectators too, are taken to be faster than the step.", "known_errors": ["Against 15 barriers of small molecules on Ru, Rh, Ir and NiAl, derived from measurements (three are those of functionals that match molecular beams, one of them RPBE), the mean absolute error was 0.41 eV (46% of the mean size) in rev-vdW-DF2, 0.50 (55%) in r²SCAN+rVV10, 0.35 (39%) in optB88-vdW and 0.16 (18%) in RPBE. On average rev-vdW-DF2 put the 7 from the gas 0.56 eV (77%) too low, the 5 splittings on the surface 0.29 eV (31%) too low and the 3 recombinations 0.28 eV (22%) too high. In rev-vdW-DF2, 29 differences between them of over 0.2 eV (0.87 on average) were 58% off, and 86% had the right sign. So rev-vdW-DF2 missed our pass mark (0.2 eV and 25%, with differences under 50% off and 85% right in sign). RPBE met it. Trends between faces are barely tested. No measured case had a halogen, a precursor or a large ligand, or was on Mo or a silicide.", "In all 26 whole reactions that were checked against tabulated enthalpies (of metal halides, carbonyls and RuO₄), all four methods put the way from the gaseous precursor to the film too far uphill, by a mean 1.6 to 1.9 eV a molecule (47% to 57% of the mean size). Their spread doesn't show this error, and how it's shared among the steps is unknown.", "That check is of clean faces. Among spectators only two values were checked, water's binding among O on Ru and CO's barrier to burning among O on Rh (with 0.44 of a layer, against the measured 0.5), and the mean absolute error was 0.18 eV (20% of the mean size) in rev-vdW-DF2, 0.33 (37%) in r²SCAN+rVV10, 0.18 (21%) in optB88-vdW and 0.27 (30%) in RPBE. These are too few for a pass.", "A lower arrangement may exist. A fragment that is no step's reactant has seldom had such a start.", "Of 161 random states and tops on covered faces, a search twice as long from another seed found one lower by over 0.1 eV for 29 (18%), by 1.12 eV at most, and only a higher one for 25. It found one for 1 of the 2 that had none.", "In 14 random cases with no spin in the narrower cells, VASP's r²SCAN+rVV10 gave the saddles' heights over their two ends within 0.008 eV of this program's on average (1.0% of their mean size), and 0.04 eV at worst."], "outcome": "The top is a saddle that was converged on DFT's forces, with a negative curvature along its mode. DFT relaxations from its two sides gave the structures before and after it. Those could stop at 0.05 eV/Å, so either may be a shelf and no true minimum.", "top_above_the_reactants_eV": {"covered": {"rev-vdW-DF2": 1.3, "r²SCAN+rVV10": 1.42, "optB88-vdW": 1.31, "RPBE": 1.72, "range": "0.42 eV, 29% of their mean size (0.12 eV without RPBE)"}, "clean": {"rev-vdW-DF2": 1.16, "r²SCAN+rVV10": 1.13, "optB88-vdW": 1.22, "RPBE": 1.23}}, "top_above_the_free_molecule_eV": {"covered": {"rev-vdW-DF2": 0.24, "r²SCAN+rVV10": 0.18, "optB88-vdW": -0.13, "RPBE": 2.64, "range": "2.77 eV, 347% of their mean size (0.37 eV without RPBE)", "signs": "differ"}, "clean": {"rev-vdW-DF2": -0.91, "r²SCAN+rVV10": -1.1, "optB88-vdW": -1.14, "RPBE": 2.22}}, "rise_of_the_top_from_the_clean_face_eV": {"rev-vdW-DF2": 1.15, "r²SCAN+rVV10": 1.28, "optB88-vdW": 1.01, "RPBE": 0.42, "range": "0.86 eV, 89% of their mean size (0.27 eV without RPBE)", "signs": "agree"}, "rates": {"about": "By transition-state theory, at kT/h over the highest in free energy of the top and the two sides, with no tunnelling, diffusion or count of equivalent paths. Where two fragments meet, a constant is per site, and is to be multiplied by both coverages. The adsorbate's atoms vibrate harmonically on a rigid slab, with imaginary modes and those under 50 cm⁻¹ raised to that, which understates the entropy of what is loosely bound. They leave out the layer's own vibrations and the entropy of its arrangements. The products apart have no energy here, so no rise to them is counted.", "°C": [200, 300, 400], "forward": {"rev-vdW-DF2_zero_point_change_to_the_top_eV": -0.18, "rev-vdW-DF2_prefactor_over_the_top_at_300_°C_per_s": "9.3e+11", "log10_rate_constant_per_s": {"rev-vdW-DF2": [-0.1, 2.1, 3.6], "r²SCAN+rVV10": [-1.3, 1.1, 2.7], "optB88-vdW": [-0.2, 2.0, 3.5], "RPBE": [-4.5, -1.6, 0.4], "range": [4.4, 3.7, 3.2], "range_without_RPBE": [1.2, 1.0, 0.9]}}, "from_the_gas": {"about": "Of an ideal gas that is trapped at every collision, and then either leaves or takes this step, on 15 sites a nm². It assumes a free way to where the path begins, which may be a ready hole in the layer, so the real chance may be orders of magnitude lower.", "collisions_per_site_and_s_at_10_Pa": [4400.0, 4000.0, 3700.0], "log10_chance_per_collision_if_the_way_in_is_free": {"rev-vdW-DF2": [-8.6, -8.3, -8.0], "r²SCAN+rVV10": [-8.0, -7.8, -7.6], "optB88-vdW": [-4.7, -5.1, -5.2], "RPBE": [-34.2, -29.4, -25.9], "range": [29.5, 24.3, 20.7], "range_without_RPBE": [3.9, 3.2, 2.8]}}}, "in_rev-vdW-DF2": {"apart": {"Ni(iPr-amd)2*": "it lies clear of the slab"}, "along_the_path": {"before": {"eV_against_the_top_on_the_structures_mesh": -1.16, "parting_C8–H9_Å": 1.12, "bonded": "it lies clear of the slab"}, "top": {"eV_against_the_top_on_the_structures_mesh": 0.0, "parting_C8–H9_Å": 2.08, "bonded": "H to 1 Al"}, "after": {"eV_against_the_top_on_the_structures_mesh": -0.05, "parting_C8–H9_Å": 2.73, "bonded": "H to 1 Al"}}, "at_the_top": {"bonds_to_the_slab_Å": {"H9–Al(s)": [1.72]}, "own_bonds_Å": {"C2–C6": 1.49, "Ni1–N7": 1.95, "C6–N7": 1.38, "N7–C8": 1.34, "C8–C10": 1.49, "C8–C14": 1.5, "Ni1–N18": 1.91, "C6–N18": 1.31, "N18–C19": 1.46, "C19–C21": 1.53, "C19–C25": 1.53, "C29–C33": 1.5, "Ni1–N34": 1.91, "C33–N34": 1.34, "N34–C35": 1.47, "C35–C37": 1.53, "C35–C41": 1.53, "Ni1–N45": 1.9, "C33–N45": 1.33, "N45–C46": 1.46, "C46–C48": 1.53, "C46–C52": 1.54}, "bader_charge_e": -0.17, "bader_charges_e": {"Ni1": 0.85, "C2": 0.01, "C6": 0.98, "N7": -1.17, "C8": 0.53, "C10": -0.0, "C14": 0.02, "N18": -1.11, "C19": 0.38, "C21": 0.02, "C25": 0.03, "C29": 0.0, "C33": 1.01, "N34": -1.09, "C35": 0.38, "C37": 0.02, "C41": 0.02, "N45": -1.13, "C46": 0.39, "C48": 0.02, "C52": 0.02}, "work_function_eV": {"the_layer_alone": 4.2, "with_it": 3.03}, "wavenumbers_cm-1": "214i 24 29 33 37 51 52 61 71 79 80 93 94 114 121 130 134 140 151 163 168 186 194 204 216 221 225 228 235 241 245 258 267 279 284 298 299 333 353 363 364 376 403 407 413 443 461 472 490 504 536 546 596 607 622 659 688 794 797 802 827 855 879 893 894 903 916 917 919 922 929 943 952 981 993 1003 1004 1015 1055 1074 1105 1105 1112 1125 1127 1147 1153 1159 1180 1220 1251 1298 1300 1305 1309 1317 1321 1329 1334 1339 1342 1342 1347 1347 1353 1361 1364 1367 1404 1408 1410 1415 1420 1421 1427 1428 1430 1431 1433 1435 1437 1439 1440 1445 1448 1450 1454 1456 1474 1488 1531 1553 2789 2888 2911 2918 2931 2936 2940 2942 2945 2945 2946 2948 2955 2959 2988 3001 3005 3006 3011 3011 3012 3013 3018 3019 3019 3021 3026 3036 3038 3045 3052 3069 3086", "to_the_nearest_spectators_Å": ["H3–H(l) 1.93", "H42–H(l) 2.26", "H51–H(l) 2.27"], "structure_Å": "Ni1 0.00 0.00 5.08; C2 -3.74 -0.74 4.33; H3 -3.93 -0.39 3.31; H4 -3.91 -1.83 4.36; H5 -4.47 -0.26 5.00; C6 -2.33 -0.40 4.69; N7 -1.62 0.70 4.27; C8 -2.05 1.74 3.55; H9 -2.42 0.90 1.68; C10 -1.04 2.70 3.02; H11 -0.03 2.26 3.00; H12 -1.33 3.02 2.00; H13 -1.03 3.63 3.62; C14 -3.44 2.32 3.61; H15 -4.22 1.63 3.93; H16 -3.70 2.73 2.62; H17 -3.43 3.17 4.32; N18 -1.48 -1.17 5.34; C19 -1.87 -2.40 6.03; H20 -2.97 -2.37 6.17; C21 -1.53 -3.63 5.19; H22 -1.79 -4.55 5.74; H23 -0.46 -3.66 4.95; H24 -2.09 -3.63 4.24; C25 -1.23 -2.43 7.42; H26 -0.13 -2.45 7.34; H27 -1.52 -1.54 8.00; H28 -1.56 -3.33 7.96; C29 3.76 0.59 5.73; H30 3.94 1.54 6.25; H31 4.27 0.66 4.75; H32 4.22 -0.22 6.31; C33 2.30 0.36 5.50; N34 1.43 1.27 5.02; C35 1.47 2.70 5.30; H36 0.50 3.09 4.95; C37 1.55 3.03 6.79; H38 1.42 4.12 6.95; H39 2.51 2.74 7.24; H40 0.75 2.51 7.34; C41 2.55 3.43 4.47; H42 2.48 3.13 3.41; H43 3.56 3.20 4.82; H44 2.41 4.52 4.53; N45 1.63 -0.77 5.68; C46 2.15 -2.12 5.86; H47 1.28 -2.78 5.74; C48 3.15 -2.52 4.77; H49 3.37 -3.60 4.83; H50 4.10 -1.98 4.85; H51 2.73 -2.32 3.78; C52 2.70 -2.37 7.27; H53 2.90 -3.44 7.41; H54 1.98 -2.04 8.04; H55 3.64 -1.83 7.44; Al(s) -2.49 0.99 -0.04; H(l) -5.17 -0.45 1.83; H(l) 1.87 4.68 1.89; H(l) 2.68 -2.93 1.59"}}, "notes": ["Ni(iPr-amd)2* is bound differently on the clean face (Ni to 2 Al and 2 Ni; N to 1 Al (×2)), so the two faces' values are of unlike states.", "The two faces' tops are bound in unlike ways, so their difference includes a change of path.", "In RPBE the reactant lies above the free molecule at this structure, so barriers and rates from that state mean little there."], "run_times": ["a search for a fragment's layers with the learned potential PET-MAD (208 atoms): 7,229 s on 16 vCPUs (AMD EPYC).", "anneals by molecular dynamics, and relaxations with a learned potential, and not DFT (160 atoms): 161 s on one shared H100.", "relaxations with a learned potential, and not DFT (160 atoms): 2 s on one shared H100.", "rev-vdW-DF2 relaxation of a slab in our DFT code, 4 runs (160 atoms): 158 to 343 s each on 16 vCPUs (AMD EPYC, Intel Xeon).", "rev-vdW-DF2 single point on a slab in our DFT code, with a search for lower electronic states, 3 runs (160 atoms): 44 to 1,253 s each on 16 vCPUs (AMD EPYC, Intel Xeon).", "a search for a fragment's poses with the learned potential PET-MAD (167 atoms): 935 s on 16 vCPUs (AMD EPYC).", "a search for a step's saddles with the learned potential PET-MAD, 3 runs (167 to 215 atoms): 2,987 to 7,970 s each on 16 vCPUs (AMD EPYC, Intel Xeon).", "a search for a fragment's poses among spectators with the learned potential PET-MAD (215 atoms): 2,063 s on 16 vCPUs (AMD EPYC).", "rev-vdW-DF2 search for a saddle and its ends in our DFT code, with the learned potential PET-MAD choosing the steps, 3 runs (215 atoms): 2,196 to 3,747 s each on 16 vCPUs (AMD EPYC, Intel Xeon).", "r²SCAN+rVV10 single point on a slab in our DFT code, with a search for lower electronic states (160 atoms): 248 s on 16 vCPUs (AMD EPYC).", "optB88-vdW single point on a slab in our DFT code, with a search for lower electronic states (160 atoms): 165 s on 16 vCPUs (AMD EPYC).", "RPBE single point on a slab in our DFT code, with a search for lower electronic states (160 atoms): 100 s on 16 vCPUs (AMD EPYC).", "rev-vdW-DF2 single point on a slab in our DFT code, with a search for lower electronic states (215 atoms): 296 s on 32 vCPUs (AMD EPYC).", "r²SCAN+rVV10 single point on a slab in our DFT code, with a search for lower electronic states (215 atoms): 254 s on 32 vCPUs (AMD EPYC).", "optB88-vdW single point on a slab in our DFT code, with a search for lower electronic states (215 atoms): 73 s on 32 vCPUs (AMD EPYC).", "RPBE single point on a slab in our DFT code, with a search for lower electronic states (215 atoms): 79 s on 32 vCPUs (AMD EPYC).", "rev-vdW-DF2 force constants of an adsorbate by finite differences in our DFT code, 10 runs (215 atoms): 1,012 to 2,801 s each on 16 vCPUs (AMD EPYC, Intel Xeon)."]}